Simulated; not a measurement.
{"series": "SiN(CH3)2*, on the clean faces of conductors", "what_changes": "the face", "about": "These values are gathered from the members' own records, and the series may have further members that aren't given here. A pair of members is compared in the methods that have both. The methods disagree on it if two put it in opposite orders, each by more than any stated margin, and it's otherwise too close to tell if one is within that margin. Signs are counted likewise. A percentage is null where the mean size is within the margin. Agreement between methods doesn't show that they're right.", "quantities": [{"quantity": "the energy of 2 CH4(g) + NH3(g) + SiH4(g) → SiN(CH3)2* + 4.5 H2(g), in eV", "methods_and_checks": ["Plane-wave PAW DFT. rev-vdW-DF2 made the structures and vibrations, from starts that learned potentials proposed, and r²SCAN+rVV10, optB88-vdW and RPBE are single points on those structures. optB88-vdW is close kin to rev-vdW-DF2, so their agreement shows little, and RPBE has no dispersion, so it binds large fragments too weakly. A star marks what is adsorbed. Each fragment is alone in its cell on a clean face, where a film that grows is crowded and rough. Energies are electronic, with no zero-point energy unless they say so. Against 9 binding energies of H, O and small molecules on Ru, Rh and Ir, derived from measurements, the mean absolute error was 0.33 eV (29% of the mean size) in rev-vdW-DF2, 0.49 (43%) in r²SCAN+rVV10, 0.33 (29%) in optB88-vdW and 0.29 (25%) in RPBE. In rev-vdW-DF2, all of them were too strong. RPBE's error is mostly that of NH₃ and two alkanes, which it binds too weakly or not at all. In rev-vdW-DF2, 7 differences between them of over 0.2 eV (0.61 on average) were 25% off, and 100% had the right sign. So rev-vdW-DF2 missed our pass mark (0.2 eV and 25%, with differences under 50% off and 85% right in sign). Trends between faces are barely tested. No measured case had a halogen, a precursor or a large ligand, or was on Mo or a compound."], "members": [{"member": "C49-TiSi₂(021)", "rev-vdW-DF2": 0.54, "r²SCAN+rVV10": 0.74, "optB88-vdW": 0.64, "RPBE": 1.6}, {"member": "C54-TiSi₂(111)", "rev-vdW-DF2": 1.15, "r²SCAN+rVV10": 1.5, "optB88-vdW": 1.25, "RPBE": 2.33}, {"member": "C54-TiSi₂(131)", "rev-vdW-DF2": -0.23, "r²SCAN+rVV10": -0.01, "optB88-vdW": -0.19, "RPBE": 1.14}, {"member": "CoSi(100)", "rev-vdW-DF2": 0.65, "r²SCAN+rVV10": 0.87, "optB88-vdW": 0.74, "RPBE": 2.09}, {"member": "CoSi₂(110)", "rev-vdW-DF2": 0.37, "r²SCAN+rVV10": 0.39, "optB88-vdW": 0.51, "RPBE": 1.37}, {"member": "CoSi₂(111)", "rev-vdW-DF2": 0.64, "r²SCAN+rVV10": 0.55, "optB88-vdW": 0.8, "RPBE": 1.55}, {"member": "CsCl-type RuSi(110)", "rev-vdW-DF2": 0.34, "r²SCAN+rVV10": 0.54, "optB88-vdW": 0.42, "RPBE": 1.4}, {"member": "HfSi(210)", "rev-vdW-DF2": 0.58, "r²SCAN+rVV10": 0.92, "optB88-vdW": 0.58, "RPBE": 2.01}, {"member": "IrSi(011)", "rev-vdW-DF2": -0.09, "r²SCAN+rVV10": 0.09, "optB88-vdW": -0.04, "RPBE": 1.37}, {"member": "MnP-type RhSi(011)", "rev-vdW-DF2": 0.29, "r²SCAN+rVV10": 0.58, "optB88-vdW": 0.31, "RPBE": 1.77}, {"member": "Mo(110)", "rev-vdW-DF2": -0.27, "r²SCAN+rVV10": -0.18, "optB88-vdW": -0.23, "RPBE": 0.72}, {"member": "Mo(111)", "rev-vdW-DF2": -0.98, "r²SCAN+rVV10": -0.97, "optB88-vdW": -0.85, "RPBE": 0.34}, {"member": "Mo(321)", "rev-vdW-DF2": -0.95, "r²SCAN+rVV10": -0.94, "optB88-vdW": -0.83, "RPBE": 0.44}, {"member": "Mo₃Si(110)", "rev-vdW-DF2": 0.49, "r²SCAN+rVV10": 0.77, "optB88-vdW": 0.61, "RPBE": 1.87}, {"member": "Mo₅Si₃(110)", "rev-vdW-DF2": 0.49, "r²SCAN+rVV10": 0.72, "optB88-vdW": 0.5, "RPBE": 1.59}, {"member": "NbSi₂(10-12)", "rev-vdW-DF2": 0.38, "r²SCAN+rVV10": 0.64, "optB88-vdW": 0.49, "RPBE": 1.41}, {"member": "NiSi(010)", "rev-vdW-DF2": 0.1, "r²SCAN+rVV10": 0.2, "optB88-vdW": 0.18, "RPBE": 1.6}, {"member": "NiSi(111)", "rev-vdW-DF2": 0.28, "r²SCAN+rVV10": 0.24, "optB88-vdW": 0.47, "RPBE": 1.65}, {"member": "NiSi₂(111)", "rev-vdW-DF2": 0.84, "r²SCAN+rVV10": 1.07, "optB88-vdW": 0.86, "RPBE": 2.19}, {"member": "PtSi(011)", "rev-vdW-DF2": 0.58, "r²SCAN+rVV10": 0.76, "optB88-vdW": 0.6, "RPBE": 1.99}, {"member": "ScSi(010)", "rev-vdW-DF2": 0.53, "r²SCAN+rVV10": 0.81, "optB88-vdW": 0.49, "RPBE": 1.77}, {"member": "TaSi₂(10-12)", "rev-vdW-DF2": 0.47, "r²SCAN+rVV10": 0.67, "optB88-vdW": 0.58, "RPBE": 1.63}, {"member": "TiSi(210)", "rev-vdW-DF2": 0.7, "r²SCAN+rVV10": 1.08, "optB88-vdW": 0.72, "RPBE": 2.17}, {"member": "Ti₅Si₃(0001)", "note": "It has no spin in r²SCAN+rVV10, which would make the slab a stronger magnet. Its energy includes rev-vdW-DF2's change with spin less the clean slab's, of -0.01 eV. It had the program's warning on its electronic state: unconfirmed state.", "rev-vdW-DF2": 0.02, "r²SCAN+rVV10": 0.33, "optB88-vdW": 0.07, "RPBE": 1.52}, {"member": "W(110)", "rev-vdW-DF2": -0.46, "r²SCAN+rVV10": -0.48, "optB88-vdW": -0.39, "RPBE": 0.51}, {"member": "ZrSi₂(021)", "rev-vdW-DF2": 0.41, "r²SCAN+rVV10": 0.6, "optB88-vdW": 0.5, "RPBE": 1.42}, {"member": "hexagonal MoSi₂(10-11)", "rev-vdW-DF2": 0.17, "r²SCAN+rVV10": 0.34, "optB88-vdW": 0.28, "RPBE": 1.34}, {"member": "tetragonal MoSi₂(110)", "rev-vdW-DF2": 0.5, "r²SCAN+rVV10": 0.8, "optB88-vdW": 0.55, "RPBE": 2.0}, {"member": "tetragonal MoSi₂(112)", "note": "In DFT 2 of its 6 starts didn't stay whole, and the lowest of those became N(CH3)2* + Si*, so this minimum may be a high and short-lived one, whose energy is no guide to how strongly the face binds it.", "rev-vdW-DF2": 0.89, "r²SCAN+rVV10": 1.24, "optB88-vdW": 0.95, "RPBE": 2.2}, {"member": "tetragonal WSi₂(112)", "rev-vdW-DF2": 0.82, "r²SCAN+rVV10": 1.11, "optB88-vdW": 0.89, "RPBE": 2.16}, {"member": "δ-Ni₂Si(100)", "rev-vdW-DF2": 0.2, "r²SCAN+rVV10": 0.32, "optB88-vdW": 0.28, "RPBE": 1.4}], "agreement": {"margin": 0.05, "all methods but RPBE": {"on_each_member's_sign": {"agree": 28, "disagree": 1, "too_close_to_tell": 2}, "on_each_pair's_order": {"agree": 382, "disagree": 22, "too_close_to_tell": 61}}, "all methods": {"on_each_member's_sign": {"agree": 24, "disagree": 6, "too_close_to_tell": 1}, "on_each_pair's_order": {"agree": 345, "disagree": 48, "too_close_to_tell": 72}}, "r²SCAN+rVV10 against rev-vdW-DF2": {"on_each_member's_sign": {"agree": 28, "disagree": 1, "too_close_to_tell": 2}, "on_each_pair's_order": {"agree": 404, "disagree": 14, "too_close_to_tell": 47}, "mean_difference": 0.189, "mean_absolute_difference_as_percent_of_the_mean_size": 39.9, "mean_absolute_difference_in_changes_between_members_as_percent_of_their_mean_size": 27.1}, "optB88-vdW against rev-vdW-DF2": {"on_each_member's_sign": {"agree": 29, "disagree": 0, "too_close_to_tell": 2}, "on_each_pair's_order": {"agree": 409, "disagree": 2, "too_close_to_tell": 54}, "mean_difference": 0.0739, "mean_absolute_difference_as_percent_of_the_mean_size": 15.4, "mean_absolute_difference_in_changes_between_members_as_percent_of_their_mean_size": 11.0}, "RPBE against rev-vdW-DF2": {"on_each_member's_sign": {"agree": 24, "disagree": 6, "too_close_to_tell": 1}, "on_each_pair's_order": {"agree": 372, "disagree": 31, "too_close_to_tell": 62}, "mean_difference": 1.26, "mean_absolute_difference_as_percent_of_the_mean_size": 253.7, "mean_absolute_difference_in_changes_between_members_as_percent_of_their_mean_size": 41.2}}}]}